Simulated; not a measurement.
{"formula": "MnCoGe", "space_group": "P3m1", "property": "magnetocrystalline anisotropy and orbital moments", "method": {"name": "r²SCAN with spin–orbit coupling, in the projected form, by second variation, summed by tetrahedra", "program": "dft", "known_error": "On 20 ferromagnetic metals in our tests, given their measured structures and orders, it had the measured easy direction for 16 and the anisotropy constant within a factor of two for 10, but another order can reverse its sign. r²SCAN has no unique form for spins that can tilt. On 60 random magnets with small cells, in the DFT code but with smearing, older PAW data and coarser k-meshes, the spin–orbit part in its multicollinear form, which we trust less, differed from the projected form's by a median of 21%, and had the other sign for 6. In the projected form, second variation came within 10% of self-consistent runs for 56 of the 58 of those that had both."}, "notes": ["The remaining notes are on the crystal's structure and ground state.", "r²SCAN puts the magnetic metals Cr, Fe and Co too low in energy beside many of their compounds, so one that has been made can seem unstable, most of all where that element is among its competing phases.", "r²SCAN can give a metal moments that are too large, or that the real one lacks, and can choose the wrong order.", "r²SCAN's large moments on Mn made several metals' volumes over 5% too large in our tests."], "caution": "The crystal's structure or ground state is in some doubt; see the notes after the results.", "structure": {"cell": {"a": 4.05, "c": 5.414}, "sites": [["Mn", "1a", 0, 0, 0], ["Mn", "1a", 0, 0, 0.4982], ["Co", "1b", "1/3", "2/3", 0.2178], ["Co", "1c", "2/3", "1/3", 0.7159], ["Ge", "1b", "1/3", "2/3", 0.7556], ["Ge", "1c", "2/3", "1/3", 0.26]], "relaxed_in": "r²SCAN", "starting_structure": "a calculated one from the Materials Project"}, "values": {"anisotropy_constant_MJ_per_m3": 0.19, "anisotropy_energy_meV_per_magnetic_atom": 0.023, "easy_axis": "c", "direction_is_clear_of_the_k_point_error": true, "orbital_moments_μB": {"spins along c": {"Mn1": 0.019, "Mn2": 0.018, "Co1": 0.03, "Co2": 0.04}, "spins along a": {"Mn1": 0.015, "Mn2": 0.014, "Co1": 0.057, "Co2": 0.045}}}, "ground_state": {"method": "r²SCAN", "program": "dft", "energy_above_hull_meV_per_atom": 66, "magnetic_order": "antiferromagnetic", "kind_of_order_is_decided_in_this_method": false}, "notes_on_the_results": {"notes": ["In the calculated order, spins are parallel out to 2.70 Å, and opposed in all of the Mn1–Mn2 pairs at 2.72 Å and in none of the Co1–Mn2 pairs at 2.79 Å. An element's sites are numbered as they come in the structure. The real crystal's pattern can be another.", "Spin–orbit coupling is added to the collinear state by second variation. In r²SCAN the spin moments within atomic spheres are Mn1 ±3.54, Mn2 ±3.54, Co1 ±1.05, Co2 ±0.92, Ge2 ±0.09 μB. The magnetic atoms are taken to be those of Mn1, Mn2, Co1 and Co2.", "The easy axis is c. Spins at right angles to it, along a, cost 0.0230 meV per magnetic atom more, so K = 0.191 MJ/m³, to within about 0.013 from the k-points and how they are summed.", "In meV per magnetic atom, the energy along a less that along c is made of +0.090 from spin–orbit coupling in second variation with smearing, −0.003 from removing the smearing and −0.064 from the dipolar fields between the atoms (without a sample's shape). Half the change in each element's spin–orbit energy is Mn +0.034, Co +0.043, Ge +0.011. That splits what two elements cause together equally between them, and would add up to the first part if second order were exact.", "Orbital moments are means over a site's atoms, projected on orthogonalised (Löwdin) atomic orbitals, in second variation, and positive where parallel to the atom's spin.", "The dipolar part is summed over the spin density of the run without spin–orbit coupling. It leaves out each atom's field on itself, taking an atom to be all the points that lie nearest to it.", "In its projected form, r²SCAN sees the spin density only along the direction that is being tested, so a tilt of the spins away from that direction has no exchange field.", "The finest k-mesh has 1,944 points. The directions' energies are summed on it by tetrahedra, which have no smearing but converge more slowly with the k-mesh. The density, the spin and orbital moments and the elements' shares have a Gaussian smearing of 0.1 eV. The PAW data and the cutoff, of 561 eV, are the defaults of the DFT code.", "The anisotropy is for 0 K, and includes the dipolar energy. We haven't tested the orbital moments against measurements. The anisotropy belongs to the distorted crystal, and can be quite different in space group P6_3/mmc, with which the relaxation began.", "The remaining notes are on the crystal's structure and ground state.", "The crystal's structure is within 0.1 Å of space group P6_3mc.", "The crystal's relaxation began in space group P6_3/mmc with 6 atoms in the primitive cell, and didn't keep that symmetry.", "The crystal lies 66 meV per atom above another structure of this formula, one built by analogy with a form of MnRhGe, in space group Ima2.", "Another structure of this formula, one from the Materials Project in space group Pnma, lies 45 meV per atom below the crystal.", "The magnetic order is undecided, since the lowest states are too close to rank with confidence.", "Against the structure on which the magnetic orders were first compared, the lowest one's relaxation strains the crystal by up to 1.4% and shifts atoms by up to 0.14 Å."]}, "run_times": {"this_property": ["r²SCAN single point (12 atoms, 243 k-points, spin-polarised): 18 s on 4 vCPUs (Intel Xeon).", "NumPy and SciPy, dipolar sum over the spin density: 4 s on 4 vCPUs (Intel Xeon).", "r²SCAN single point with force-theorem magnetic anisotropy, continued from the converged state (12 atoms, 243 k-points, 1,944-point k-mesh for the non-self-consistent bands, spin-polarised): 6.2 min on 4 vCPUs (Intel Xeon).", "Together these used 26 vCPU-minutes."]}}